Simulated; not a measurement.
{"formula": "Cs2AgBiBr6", "space_group": "Fm-3m", "property": "the band gap in LAK, TASK, mTASK or HLE17, semilocal stand-ins for a hybrid", "method": {"name": "a meta-GGA made for gaps, starting from the crystal as relaxed in r²SCAN+rVV10", "program": "VASP 6.6.1", "settings": {"functional": "TASK"}, "run_in": "TASK", "in_general": "Each meta-GGA is self-consistent on the ground state's structure and magnetic order, without spin–orbit coupling. In our tests against measured gaps, mean errors for s–p semiconductors and wide-gap insulators were: TASK +0.1 and −0.5 eV, mTASK +0.4 and +0.5, LAK −0.2 and −2.4, HLE17 −0.3 and −1.7, and r²SCAN −0.6 and −2.5. All were low for oxides with empty d shells, and TASK averaged −0.7 in oxides and fluorides. VASP gives the levels, and our own scripts find the band edges. Any check in GPAW calls Libxc through a wrapper of our own for LAK and HLE17, and makes some of its PAW files afresh.", "caveats": ["With Tl, Pb or Bi, TASK's gaps lay 0.9 eV over the measured ones on average in our 15 tests, partly for want of spin–orbit coupling."]}, "notes": ["With Tl, Pb or Bi, TASK's gaps lay 0.9 eV over the measured ones on average in our 15 tests, partly for want of spin–orbit coupling."], "values": {"band_gap_in_TASK_in_eV": 2.22, "excess_of_the_least_direct_gap_over_the_band_gap_in_TASK_in_eV": 1.06}, "structure": {"cell": {"a": 11.236}, "sites": [["Cs", "8c", 0.25, 0.25, 0.25], ["Ag", "4a", 0, 0, 0], ["Bi", "4b", 0.5, 0.5, 0.5], ["Br", "24e", 0.2472, 0, 0]], "relaxed_in": "r²SCAN+rVV10", "starting_structure": "a calculated one from the Materials Project"}, "notes_on_the_results": {"notes": ["Band gap in TASK, by VASP, on the structure that r²SCAN+rVV10 gave: 2.22 eV, indirect, from X to L. The least direct gap is 3.29 eV, at a point near k = (0.75, 0.5, 0.25). Here k is in the reciprocal axes of the conventional cell.", "Band gap in r²SCAN+rVV10 itself, by our DFT code in the ground state: 1.60 eV, indirect, from X to L."]}, "run_times": {"this_calculation": ["VASP, TASK ground state and band-edge search (10 atoms, 3×3×3 k-mesh): 2.6 min on 16 vCPUs (Intel Xeon)."]}}